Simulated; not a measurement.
{"formula": "Cs2TeCl4F2", "space_group": "I4/mmm", "property": "orbital make-up of the electronic states", "method": {"name": "r²SCAN+rVV10, with Löwdin's projections of the states", "program": "our DFT code", "known_error": "In our tests on 61 crystals, our DFT code and VASP agreed within 0.05 eV on a centre and 1 point on a share nine times in ten, but another choice of orbitals often changes a share by 10 to 60% of itself, and typically moves a centre by 0.1 eV, or by 0.3 for an early metal's d and 0.7 for a metal's p."}, "notes": ["Our DFT code projects the states on free atoms' orbitals, made orthogonal by Löwdin's method, and our own script averages over energy, so counts and shares are approximate.", "A shell's centre is the mean energy of the middle 80% of its filled states, over all its element's atoms, and its marks are the means around their 10% and 90% points. Its count includes its share of the bonds, so a formally empty shell has one too.", "What a shell has below the lowest energy that is counted, as in the 2s bands of N, O and F, is left out, so its count can be short.", "Energies are from the valence-band top, and states are counted down to −12 eV, or −17 for Cs 5p and Te 5s. A shell may have gaps between its marks, so its centre is a mean and needn't be a level. Weight in a distant band can pull a mark far out, and the centre too.", "The shares of the highest filled and the lowest empty state are means over any states that are degenerate with them. Those within 0.3 eV can differ, since a flatter band nearby can outweigh that state.", "The rest of the states lies in shells that aren't named, such as most elements' outer s, or in no orbital, as between the atoms. Most metals' empty p shells aren't projected on, so their neighbours' counts and shares take in part of that weight.", "The empty d shell of Cs isn't projected on, so the other atoms' shares take in part of that weight.", "These states are calculated without spin–orbit coupling, which would split Cs 5p and Te 5p.", "The remaining notes are on the crystal's structure and ground state.", "The gap of a halide in r²SCAN+rVV10 is typically 25 to 35% too narrow, by our tests.", "With spin–orbit coupling a gap in r²SCAN+rVV10 is usually too narrow, so it needn't be nearer the real one than the gap without."], "structure": {"cell": {"a": 7.182, "c": 10.09}, "sites": [["Cs", "4d", 0, 0.5, 0.25], ["Te", "2a", 0, 0, 0], ["Cl", "8h", 0.2529, 0.2529, 0], ["F", "4e", 0, 0, 0.2032]], "relaxed_in": "r²SCAN+rVV10", "starting_structure": "a calculated one, made by putting other elements into a structure from the Materials Project or the Crystallography Open Database and relaxing it with the learned potential PET-OMat"}, "values": {"filled_shells": {"Cs 5p": {"electrons_per_atom": 6.0, "centre_eV": -7.0, "lower_mark_eV": -7.1, "upper_mark_eV": -6.7}, "Te 5s": {"electrons_per_atom": 1.9, "centre_eV": -9.63, "lower_mark_eV": -15.1, "upper_mark_eV": -0.3}, "Te 5p": {"electrons_per_atom": 1.8, "centre_eV": -5.36, "lower_mark_eV": -6.0, "upper_mark_eV": -4.4}, "Cl 3p": {"electrons_per_atom": 5.5, "centre_eV": -2.34, "lower_mark_eV": -4.4, "upper_mark_eV": -1.4}, "F 2p": {"electrons_per_atom": 5.6, "centre_eV": -3.87, "lower_mark_eV": -5.9, "upper_mark_eV": -2.8}}, "shares_within_0.3_eV_of_the_valence_band_top_percent": {"Cl 3p": 64, "Te 5s": 20, "F 2p": 15, "the rest": 1}, "shares_within_0.3_eV_of_the_conduction_band_bottom_percent": {"Te 5p": 54, "Cl 3p": 33, "F 2p": 3, "the rest": 10}, "shares_of_the_highest_filled_state_percent": {"Cl 3p": 66, "Te 5s": 20, "F 2p": 14, "the rest": 1}, "shares_of_the_lowest_empty_state_percent": {"Te 5p": 54, "Cl 3p": 30, "F 2p": 4, "the rest": 12}}, "ground_state": {"method": "r²SCAN+rVV10", "program": "our DFT code", "energy_above_hull_meV_per_atom": 66, "magnetic_order": "none"}, "notes_on_the_results": {"notes": ["The highest energy at which Cs 5p holds most of the states is −6.86 eV, and the next band begins 0.85 eV above that."]}, "run_times": {"this_property": ["Our DFT code, r²SCAN+rVV10 single point with density of states (9 atoms, 5×5×5 k-mesh, 11×11×11 k-mesh for the density of states): 17 s on 16 vCPUs (Intel Xeon)."]}}